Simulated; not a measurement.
{"formula": "K3Ag3CdBr8", "space_group": "R-3m", "property": "orbital make-up of the electronic states", "method": {"name": "r²SCAN+rVV10, with Löwdin's projections of the states", "program": "our DFT code", "known_error": "In our tests on 61 crystals, our DFT code and VASP agreed within 0.05 eV on a centre and 1 point on a share nine times in ten, but another choice of orbitals often changes a share by 10 to 60% of itself, and typically moves a centre by 0.1 eV, or by 0.3 for an early metal's d and 0.7 for a metal's p."}, "notes": ["Our DFT code projects the states on free atoms' orbitals, made orthogonal by Löwdin's method, and our own script averages over energy, so counts and shares are approximate.", "A shell's centre is the mean energy of the middle 80% of its filled states, over all its element's atoms, and its marks are the means around their 10% and 90% points. Its count includes its share of the bonds, so a formally empty shell has one too.", "In our tests against measurement (in arXiv:1505.05245 and arXiv:2007.11150), r²SCAN put the d states of Zn and Cd 1.6 to 3.2 eV too high.", "Energies are from the valence-band top, and states are counted down to −12 eV, or −17 for K 3p, Cd 4d and Br 4p. A shell may have gaps between its marks, so its centre is a mean and needn't be a level. Weight in a distant band can pull a mark far out, and the centre too.", "The shares of the highest filled and the lowest empty state are means over any states that are degenerate with them. Those within 0.3 eV can differ, since a flatter band nearby can outweigh that state.", "These states are calculated without spin–orbit coupling, which would split Br 4p.", "The remaining notes are on the crystal's structure and ground state.", "r²SCAN+rVV10 puts Cu's and Ag's filled d levels too high, so such a compound's gap is typically 1 to 2 eV too narrow, and can close."], "caution": "Some of these results are doubtful; see the notes after them.", "values": {"filled_shells": {"K 3p": {"electrons_per_atom": 6.0, "centre_eV": -12.73, "lower_mark_eV": -12.9, "upper_mark_eV": -12.6}, "Ag 4d": {"electrons_per_atom": 9.9, "centre_eV": -1.82, "lower_mark_eV": -3.1, "upper_mark_eV": -0.3}, "Cd 4d": {"electrons_per_atom": 10.0, "centre_eV": -7.7, "lower_mark_eV": -7.8, "upper_mark_eV": -7.6}, "Br 4p": {"electrons_per_atom": 5.7, "centre_eV": -2.13, "lower_mark_eV": -3.4, "upper_mark_eV": -0.5}}, "shares_within_0.3_eV_of_the_valence_band_top_percent": {"Br 4p": 56, "Ag 4d": 43, "the rest": 2}, "shares_within_0.3_eV_of_the_conduction_band_bottom_percent": {"Br 4p": 14, "the rest": 85}, "shares_of_the_highest_filled_state_percent": {"Br 4p": 60, "Ag 4d": 39, "the rest": 1}, "shares_of_the_lowest_empty_state_percent": {"Br 4p": 10, "the rest": 90}}, "structure": {"cell": {"a": 8.391, "c": 22.052}, "sites": [["K", "9d", 0.5, 0, 0.5], ["Ag", "9e", 0.5, 0, 0], ["Cd", "3a", 0, 0, 0], ["Br", "6c", 0, 0, 0.2622], ["Br", "18h", 0.162, 0.838, 0.0695]], "relaxed_in": "r²SCAN+rVV10", "starting_structure": "a calculated one from the Alexandria database"}, "ground_state": {"method": "r²SCAN+rVV10", "program": "our DFT code", "energy_above_hull_meV_per_atom": 38, "magnetic_order": "none"}, "notes_on_the_results": {"notes": ["The highest energy at which K 3p holds most of the states is −12.53 eV, and the next band begins 4.75 eV above that.", "The rest of the states lies in shells that aren't named, such as most elements' outer s, or in no orbital, as between the atoms. At the conduction-band bottom it is so large that the named shells are a poor description. Most metals' empty p shells aren't projected on, so their neighbours' counts and shares take in part of that weight.", "The remaining notes are on the crystal's structure and ground state.", "The crystal's relaxation began in space group C2/m with 15 atoms in the primitive cell, and ended within 0.03 Å of the higher symmetry of space group R-3m."]}, "run_times": {"this_property": ["Our DFT code, r²SCAN+rVV10 single point with density of states (15 atoms, 4×4×4 k-mesh, 8×8×8 k-mesh for the density of states): 72 s on 16 vCPUs (Intel Xeon)."]}}